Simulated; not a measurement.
{"formula": "BaYSi4", "space_group": "Pbam", "property": "relaxed structure and formation energy", "method": {"name": "r²SCAN", "program": "dft", "known_error": "On alloys and other crystals with few anions or none in our tests, it missed measured formation enthalpies by 0.05 eV per atom and volumes by 1.5% on average. Its competing phases and elements may have used any of our builds. Put on one zero, their energies agreed within 0.13 meV per atom in nine of ten, but about one magnetic run in fifty ended in another state."}, "notes": ["A learned potential took the relaxation's first steps, and DFT finished it. No distortion of lower symmetry was looked for, except any that an order of spins or orbitals brings, so the crystal may be unstable against one.", "The hull is built from a list of measured and predicted phases of these elements, in the same method. Most of those were relaxed by a learned potential and then loosely by DFT, which in a few left the potential's cell as it was.", "In our tests the cohesive energies of 22 transition metals missed by 0.4 eV per atom on average, and a compound carries its elements' errors in proportion.", "The states at the Fermi level are averaged over about 0.1 eV.", "A label such as Si1 counts that element's sites, in the structure's order.", "Our list of phases has no other structure of this formula, so none was compared."], "structure": {"cell": {"a": 7.989, "b": 15.414, "c": 4.461}, "sites": [["Ba", "4g", 0.1202, 0.1508, 0], ["Y", "4g", 0.1289, 0.4123, 0], ["Si", "4h", 0.0295, 0.6936, 0.5], ["Si", "4h", 0.1204, 0.5455, 0.5], ["Si", "4h", 0.1292, 0.9578, 0.5], ["Si", "4h", 0.2275, 0.8084, 0.5]], "relaxed_in": "r²SCAN", "before_relaxation": {"source": "a calculated one from the Alexandria database", "space_group": "Pbam", "cell": {"a": 7.933, "b": 15.738, "c": 4.439}, "sites": [["Ba", "4g", 0.123, 0.1521, 0], ["Y", "4g", 0.1306, 0.4126, 0], ["Si", "4h", 0.0255, 0.6927, 0.5], ["Si", "4h", 0.1216, 0.5453, 0.5], ["Si", "4h", 0.1277, 0.9567, 0.5], ["Si", "4h", 0.2215, 0.8079, 0.5]]}}, "values": {"formation_energy_eV_per_atom": -0.456, "energy_above_hull_meV_per_atom": 94, "cohesive_energy_eV_per_atom": 4.59, "band_gap_eV": 0.0, "states_at_fermi_level_per_eV_per_atom": 0.41, "unenhanced_sommerfeld_coefficient_mJ_per_K2_per_mol_of_atoms": 0.96, "density_g_per_cm3": 4.09, "volume_Å3_per_atom": 22.89, "magnetic_order": "none", "dimensions_of_bonding": 3, "is_polar": false, "nearest_neighbours_Å": {"Si–Si": 2.37, "Y–Si": 2.98, "Ba–Si": 3.43}, "neighbours": {"Ba": "14 Si at 3.43 to 3.72 Å", "Y": "10 Si at 2.98 to 3.06 Å and 1 Y at 3.40 Å", "Si1": "3 Si (1 at 2.37, 1 at 2.40 and 1 at 2.41 Å), 2 Y at 3.04 Å and 4 Ba (2 at 3.49 and 2 at 3.64 Å)", "Si2": "3 Si (1 at 2.38, 1 at 2.40 and 1 at 2.41 Å), 4 Y (2 at 3.03 and 2 at 3.06 Å) and 2 Ba at 3.45 Å", "Si3": "3 Si (1 at 2.41, 1 at 2.43 and 1 at 2.44 Å), 2 Y at 3.03 Å and 4 Ba (2 at 3.43 and 2 at 3.72 Å)", "Si4": "3 Si (1 at 2.37, 1 at 2.41 and 1 at 2.43 Å), 2 Y at 2.98 Å and 4 Ba (2 at 3.52 and 2 at 3.62 Å)"}, "lowest_mixture_of_other_formulas": [{"formula": "BaSi2", "space_group": "Pnma", "share_of_atoms": 0.5, "formation_energy_eV_per_atom": -0.456, "structure_is_from": "the Materials Project"}, {"formula": "Y3Si5", "space_group": "P-62c", "share_of_atoms": 0.444, "formation_energy_eV_per_atom": -0.725, "structure_is_from": "our own calculations"}, {"formula": "Si", "share_of_atoms": 0.056}], "energy_above_that_mixture_meV_per_atom": 94}, "notes_on_the_results": {"notes": ["The formation energy is relative to bcc Ba, hcp Y (ferromagnetic in r²SCAN, unlike the real metal; the moments lower that metal by about 40 meV per Y atom) and diamond Si.", "No moments survive from a start with parallel spins."]}, "run_times": {"relaxation_and_ground_state": ["The learned potential PET-MAD, first guess at the structure, which DFT may not use (24 atoms): 14 s on 4 vCPUs (Intel Xeon).", "r²SCAN single point, 2 runs (24 atoms): 29 s (64 k-points, light settings) and 34 s (16 k-points, spin-polarised) on 4 vCPUs (Intel Xeon).", "r²SCAN single point, 2 runs (24 atoms): 11 s (64 k-points, spin-polarised, light settings) and 13 s (180 k-points) on 16 vCPUs (AMD EPYC).", "r²SCAN relaxation, 2 runs (24 atoms): 39 s (80 k-points, 7 steps) and 63 s (180 k-points, 6 steps) on 16 vCPUs (Intel Xeon).", "r²SCAN single point with band energies (24 atoms, 80 k-points, bands at 98 k-points): 24 s on 16 vCPUs (AMD EPYC).", "Together these used 45 vCPU-minutes."]}}